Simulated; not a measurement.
{"formula": "InAlP2", "space_group": "P-4m2", "property": "quasiparticle band gap", "method": {"name": "G₀W₀ from r²SCAN, without phonons or spin–orbit coupling, but for the values that name the coupling", "program": "dft", "known_error": "In our tests on 16 semiconductors with heavy atoms, none an oxide, G₀W₀ from r²SCAN missed the measured band gap by 0.2 eV on average without spin–orbit coupling, and by 0.13 with it."}, "notes": ["For the gap with spin–orbit coupling, each band edge is moved as the coupling moves it in r²SCAN.", "The DFT code gives the quasiparticle levels, and our own scripts extrapolate them in plane waves and k-points and interpolate them onto a denser mesh of k-points.", "Coordinates of k are in the reciprocal axes of the conventional cell."], "caution": "The crystal's structure or ground state is in some doubt; see the notes after the results.", "values": {"band_gap_eV": 2.45, "gap_type": "indirect", "valence_top_at": "Γ", "conduction_bottom_at": "M", "least_direct_gap_eV": 2.63, "least_direct_gap_at": "near k = (0, 0, 0.06)", "numerical_error_eV": 0.05, "quasiparticle_weight_at_valence_top": 0.77, "quasiparticle_weight_at_conduction_bottom": 0.8, "gap_between_the_same_states_in_r²SCAN_eV": 1.91, "gap_between_the_same_states_with_bare_exchange_eV": 7.1, "band_gap_with_spin_orbit_eV": 2.4, "least_direct_gap_with_spin_orbit_eV": 2.6}, "measured": ["Measured on Al0.5In0.5P (alloy, F-43m): smallest direct gap 2.69 eV (film, 5 K).", "Measured on In0.5Al0.5P (zincblende random alloy, F-43m): smallest direct gap 2.6 eV (film, low-temperature optical absorption).", "Measured on Al0.5In0.5P (alloy, F-43m): smallest direct gap 2.61 eV (film, 6e+17 carriers per cm³, p-type cladding layer in laser structure, photoreflectance)."], "structure": {"cell": {"a": 4.017, "c": 5.693}, "sites": [["In", "1a", 0, 0, 0], ["Al", "1c", 0.5, 0.5, 0.5], ["P", "2g", 0, 0.5, 0.2725]], "relaxed_in": "r²SCAN", "starting_structure": "a calculated one, made by putting other elements into a structure from the Materials Project or the Crystallography Open Database and relaxing it with the learned potential PET-OMat"}, "ground_state": {"method": "r²SCAN", "program": "dft", "energy_above_hull_meV_per_atom": 14, "band_gap_eV": 1.91, "magnetic_order": "none"}, "notes_on_the_results": {"notes": ["On 108 k-points, with the screening and the empty bands cut off at 100 eV, G₀W₀'s gap is an unconverged 2.28 eV. Extrapolating the mesh, from 64 and 108 points, changes that by 0.00 eV. Extrapolating the basis, by runs with harder PAW files and cutoffs of up to 400 eV on a coarser mesh, and by a remainder that is fitted to higher cutoffs in small cells, changes it by +0.17 eV. The numerical error is about ±0.05 eV, mostly from the basis.", "The remaining notes are on the crystal's structure and ground state.", "Another structure of this formula, one from Alexandria in space group I-42d, lies 14 meV per atom below the crystal."]}, "run_times": {"this_property": ["G₀W₀@r²SCAN quasiparticle energies with their ground state, 7 runs (4 atoms): from 7 s (4 k-points, 222 bands, 100 eV screening cutoff) to 38 s (4 k-points, 1,690 bands, 400 eV screening cutoff) on 4 vCPUs (Intel Xeon), summing to 2.3 min.", "r²SCAN single point with band energies (4 atoms, 96 k-points, bands at 26 k-points): 4 s on 4 vCPUs (Intel Xeon Platinum 8488C).", "r²SCAN+SOC single point with band energies (4 atoms, 96 k-points, with a search for the band edges over many further k-points): 9 s on 4 vCPUs (Intel Xeon 6975P-C).", "Together these used 10 vCPU-minutes."]}}